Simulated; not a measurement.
{"formula": "Y(SeO3)F", "space_group": "P2_1/m", "property": "lattice thermal conductivity", "of": {"temperature_K": 300}, "method": {"name": "the phonons' Boltzmann equation by relaxation times, with three-phonon and isotope scattering, and wave-like tunnelling between branches, on forces from r²SCAN", "program": "The DFT code and phono3py 4.13, with our own scripts for the force constants", "known_error": "In our tests near 300 K, some in PBEsol, crystals that were too anharmonic for this method or had imaginary modes came out at 0.3 to 4 times the measured value."}, "notes": ["The crystal is taken as perfectly ordered, and any mixing of its elements on one kind of site, as in a solid solution, would usually lower the conductivity, and greatly if their masses differ widely.", "An element's sites are numbered in the order in which the structure lists them.", "Wavevectors q are in the reciprocal axes of the conventional cell.", "The remaining notes are on the crystal's structure and ground state.", "A real form can lie above another if it is made at high pressure or temperature. DFT can also misrank two forms, as r²SCAN puts rutile above anatase, and hcp Co above bcc.", "The gap in r²SCAN is typically 20 to 30% too narrow, by our tests."], "caution": "Some of these results are doubtful; see the notes after them.", "values": {"conductivity_W_per_m_K": null}, "structure": {"cell": {"a": 4.387, "b": 7.013, "c": 6.562, "beta": 95.62}, "sites": [["Y", "2e", 0.0397, 0.25, 0.1326], ["Se", "2e", 0.8175, 0.25, 0.6486], ["O", "2e", 0.0777, 0.25, 0.4796], ["O", "4f", 0.0564, 0.574, 0.1806], ["F", "2e", 0.5392, 0.25, 0.1412]], "relaxed_in": "r²SCAN", "starting_structure": "a calculated one from the Materials Project"}, "ground_state": {"method": "r²SCAN", "program": "dft", "energy_above_hull_meV_per_atom": 11, "magnetic_order": "none"}, "notes_on_the_results": {"notes": ["The conductivity isn't settled, since the fitted force constants give imaginary phonons, among them one of 10i cm⁻¹ at q = (1/6, 0, 1/6) (in the Brillouin zone of P2_1/m), moving the atoms mostly along b, with 32% of its kinetic energy on Se, 31% on Y and 28% on O (21% on O2), so the crystal may be unstable at 0 K in this method, though the error from the fit or the k-points can be as large in a soft mode.", "With the imaginary modes simply left out, phono3py gives 1.6 W/(m K) at 300 K, as a mean over directions, with principal values from 1.2 to 2.0. That is by relaxation times and tunnelling, and without four-phonon scattering. It may be far off, and counts as no value. In our test in DFT, five real crystals with modes of up to 110i cm⁻¹ came out at 0.3 to 1.9 times their measured conductivities.", "A separate calculation of its harmonic spectrum, by frozen waves, found no imaginary mode at its own wavevectors.", "The remaining notes are on the crystal's structure and ground state.", "Another structure of this formula, one from the Materials Project in space group P2_1/c, lies 7 meV per atom below the crystal."]}, "run_times": {"this_property": ["Drawing of randomly displaced supercells: 1 s on 4 vCPUs (AMD EPYC).", "r²SCAN single point, 64 runs: from 11 s (36 atoms, 4 k-points) to 25 s (60 atoms, 4 k-points) on 4 vCPUs (AMD EPYC), summing to 19 min.", "r²SCAN single point, 58 runs: from 7 s (48 atoms, 2×2×2 k-mesh) to 17 s (60 atoms, 8 k-points) on 16 vCPUs (AMD EPYC), summing to 11 min.", "r²SCAN DFPT permittivity and Born charges with their ground state (12 atoms, 48 k-points, further k-points of its own for the field's response): 23 s on 4 vCPUs (Intel Xeon).", "phono3py, harmonic phonons, after a fit of force constants to given forces (12 atoms, 819 q-points): 51 s on 16 vCPUs (AMD EPYC).", "phono3py, phonon Boltzmann transport by relaxation times with three-phonon scattering, after a fit of force constants to given forces (12 atoms, 819 q-points): 4.4 min on 16 vCPUs (AMD EPYC).", "Together these used 5.5 vCPU-hours."]}}